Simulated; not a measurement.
{"property": "core-level binding energies and their shifts (XPS)", "surface": "bare Al(111)", "species": "What this step leaves on the surface.", "step": "Dissociative adsorption, on bare Al(111): WCl₅ dissociates at its bond to Cl", "equation": "WCl₅ → WCl₄* + Cl*", "notation": "A star marks what is bound to the surface.", "molecules": ["WCl₅, tungsten pentachloride"], "structure_from": "r²SCAN+rVV10 in our DFT code relaxed it, after a search with a learned potential. In that functional the step's energy is -3.37 eV, where a negative one is downhill. That doesn't show that the step occurs, and the product may have lower forms.", "series": ["Core levels after a step on several surfaces: WCl₅ dissociates at its bond to Cl, changing the surface", "Core levels after a step on bare Al(111): MCl₅ dissociates at its bond to Cl, changing the central atom M", "Core levels after a step on bare Al(111): WCl₅ loses one Cl after another, the first as it arrives from the gas, changing the number of ligands already lost"], "slab": "The slab was cut from the bulk crystal, with 4 atomic layers. The lowest 2 are held at the bulk's places. Here its cell has 64 Al, W and 5 Cl in all, on 1.10 nm², which makes 0.91 of the added species per nm².", "definition": "A binding energy is the energy that takes one electron out of that atom's core shell, with the other electrons relaxed and the nuclei held, as in the main line of an X-ray photoelectron spectrum (XPS). It counts from the Fermi level. For a shift from a gas, the clean face's work function is added. A shift is this line less the other, so that a positive one is a higher binding energy. Its initial-state part is the change in the depth of the shell's Kohn–Sham level without a hole, and its final-state part is the rest, which is negative where the hole is better screened. Satellites, multiplets and vibrations are left out.", "method": "Plane-wave PAW DFT in VASP 6.6.1, in r²SCAN, RPBE and PBEsol, all on that one structure, with a cutoff of 450 eV, real-space projectors, Gaussian smearing of 0.15 eV, a Γ-centred 3×3 mesh, and the Coulomb kernel cut off across the vacuum. The PAW files are Al_GW, W_sv_GW and Cl_GW. Each energy is the difference of two self-consistent total energies, with and without the hole (ΔSCF). The hole is spherical and has no spin, and the rest of the core is frozen. The runs are spin-polarised, with a free moment. The electron goes to the Fermi level. Our own classical correction, for a charge and its mirror image with the calculated dipole, takes out the repulsion of the hole's periodic images. Where a run lost the species' moment, it was started again with a moment held at first and then freed, and the lower state is used, unless that start failed or strongly magnetised the slab. Charges are Bader's, from critic2, and count the hole's own. They're only a rough guide to a shift, since a hole makes its atom's basin swell, and the border between two atoms of one element moves easily. So a species' gain of Bader electrons overstates what the hole draws from the slab, most of all where its atom is bonded to the surface. A bond here is a distance within about 0.4 Å of the sum of two covalent radii.", "scale": "The calculation gives only differences, so each functional is made to match one measured line of each element, which no shift depends on: W 4f7/2 at 31.4 eV from the Fermi level in tungsten (as given by the X-Ray Data Booklet); Cl 2p3/2 at 207.39 eV in HCl gas (as given by Beach, 1985); Al 2p3/2 at 72.7 eV from the Fermi level in aluminium (as given by Preobrajenski et al., 2021).", "known_errors": "Our lab check was on faces of metals, clean and with atoms or small molecules. r²SCAN missed 19 measured shifts of the substrate's own top atoms by 0.07 eV on average, or 20% of their mean size (RPBE by 0.06 eV and PBEsol by 0.06 eV), and by 0.1 at most, and had the right sign in 15 of the 15 of 0.2 eV or more. It missed 34 binding energies by 0.20 eV on average, or 0.05% (RPBE by 0.26 eV and PBEsol by 0.27 eV), and by 0.7 at most. In a change of those from one species or surface to another it missed by 0.29 eV, or 23% of the changes' mean size. That met our own marks. It had no case like this one, with such a species on this sort of substrate, so these values' errors may be larger. A transition metal's own line in a compound is less sure: r²SCAN missed 6 measured shifts of Ti, Cr, Fe and Co between gases by 0.45 eV on average, or 18% (HSE06 by 0.30 eV). The scale of W is set in a metallic crystal, and carries over to other materials less well. On such scales r²SCAN's binding energies of gases were off from measurements by -0.1 to +0.1 eV for Sn, -1.2 to -0.3 eV for Ti, -1.1 to -0.3 eV for Cr, +0.3 to +0.4 eV for Fe and +0.2 to +0.9 eV for Co (at most 0.3%), and no other element was tested. A distance between such a line and another element's has that error too, and shifts between like compounds should be surer. On the molecules by which we chose the PAW files, r²SCAN's shifts differed on average from those of all-electron PySCF, whose whole core relaxes, by 0.07 eV for W (1%; 4 molecules; 0.03 eV in the final-state part alone), 0.09 eV for Cl (3%; 7 molecules; 0.03 eV in the final-state part alone) and 0.15 eV for Al (6%; 6 molecules; 0.09 eV in the final-state part alone). In tests on Al, Cu or Ru, a line moved by 0.02 eV on average and 0.07 at most with the holes twice as far apart, at the same coverage (6 holes, in PBEsol); by 0.01 eV on average and 0.02 at most with a finer k-mesh (6 holes, in PBEsol); by 0.04 eV on average and 0.14 at most with a cutoff of 600 eV and exact projectors (6 holes, in r²SCAN). At the top of a tall species the holes' distance moved one by 0.11 eV. No thicker slab of a metal was tested. No shift of a surface species from a free molecule was checked against measurements, and such a one also has the error of the face's vacuum level. The lines are for this coverage, and include the field of the species in the other cells. In three PBEsol tests outside metals, a quarter of the coverage moved a line by 0.14 to 0.37 eV, or 14 to 27% of the species' change to the vacuum level. A line also depends on its structure: bonds 0.02 Å shorter moved one molecule's Hf 4f by 0.22 eV.", "substrate": {"about": "Its own lines are of a hole in a supercell of 64 atoms of the bulk crystal, at the slab's calculated lattice. The scales' crystals have lattices of their own, so even a pure metal's line can differ a little from the one that sets its scale.", "binding_energy_eV": {"Al 2p3/2": {"r²SCAN": 72.65, "RPBE": 72.64, "PBEsol": 72.64}}, "clean_face's_work_function_eV": {"r²SCAN": 4.07, "RPBE": 3.97, "PBEsol": 4.1}, "work_function_with_the_species_in_r²SCAN_eV": 5.07}, "lines": [{"line": "W 4f7/2", "atom": "W1", "which_is": "W in Cl4W, bonded to 4 Cl, and to 4 Al of the surface", "atoms_like_it_with_itself": 1, "bond_lengths_ang": {"Cl": [2.37, 2.38, 2.45, 2.45], "surface Al": [2.59, 2.6, 2.94, 2.95]}, "height_over_the_clean_face's_outermost_heavy_atom_ang": 2.1, "doubt": "The atom has a moment, so its measured line is split by the hole's spin, and this is only about the mean of those parts.", "binding_energy_eV": {"r²SCAN": 31.57, "RPBE": 31.55, "PBEsol": 31.52}, "shifts": [{"from": "free WF6's W bonded to 6 F", "eV": {"r²SCAN": -10.23, "RPBE": -9.66, "PBEsol": -9.56}, "initial-state_part_in_r²SCAN_eV": -5.88, "final-state_part_in_r²SCAN_eV": -4.35}], "in_r²SCAN": {"bader_charge_without_and_with_the_hole_e": [-0.07, -0.27], "species'_gain_of_bader_electrons_with_the_hole": 1.03, "moment_without_and_with_the_hole_muB": [0.97, 0.88], "correction_for_the_hole's_images_already_included_eV": 0.0}}, {"line": "Cl 2p3/2", "atom": "Cl2", "which_is": "Cl, bonded to Al of the surface", "atoms_like_it_with_itself": 1, "bond_lengths_ang": {"surface Al": [2.18]}, "height_over_the_clean_face's_outermost_heavy_atom_ang": 2.5, "binding_energy_eV": {"r²SCAN": 197.99, "RPBE": 198.05, "PBEsol": 198.11}, "shifts": [{"from": "free HCl's Cl bonded to H", "eV": {"r²SCAN": -5.33, "RPBE": -5.37, "PBEsol": -5.18}, "initial-state_part_in_r²SCAN_eV": -1.57, "final-state_part_in_r²SCAN_eV": -3.76}], "in_r²SCAN": {"bader_charge_without_and_with_the_hole_e": [-0.81, -0.09], "species'_gain_of_bader_electrons_with_the_hole": 0.41, "correction_for_the_hole's_images_already_included_eV": -0.02}}, {"line": "Cl 2p3/2", "atom": "Cl3", "which_is": "Cl in Cl4W, bonded to W, and to Al of the surface", "atoms_like_it_with_itself": 2, "bond_lengths_ang": {"W": [2.45], "surface Al": [2.32]}, "height_over_the_clean_face's_outermost_heavy_atom_ang": 2.6, "binding_energy_eV": {"r²SCAN": 199.04, "RPBE": 199.09, "PBEsol": 199.15}, "shifts": [{"from": "free HCl's Cl bonded to H", "eV": {"r²SCAN": -4.28, "RPBE": -4.33, "PBEsol": -4.15}, "initial-state_part_in_r²SCAN_eV": -0.3, "final-state_part_in_r²SCAN_eV": -3.98}], "in_r²SCAN": {"bader_charge_without_and_with_the_hole_e": [-0.73, -0.1], "species'_gain_of_bader_electrons_with_the_hole": 0.59, "correction_for_the_hole's_images_already_included_eV": -0.02}}, {"line": "Cl 2p3/2", "atom": "Cl4", "which_is": "Cl in Cl4W, bonded to W", "atoms_like_it_with_itself": 2, "bond_lengths_ang": {"W": [2.37]}, "height_over_the_clean_face's_outermost_heavy_atom_ang": 2.8, "binding_energy_eV": {"r²SCAN": 198.14, "RPBE": 198.24, "PBEsol": 198.31}, "shifts": [{"from": "free HCl's Cl bonded to H", "eV": {"r²SCAN": -5.18, "RPBE": -5.18, "PBEsol": -4.99}, "initial-state_part_in_r²SCAN_eV": -1.07, "final-state_part_in_r²SCAN_eV": -4.11}], "in_r²SCAN": {"bader_charge_without_and_with_the_hole_e": [-0.61, -0.03], "species'_gain_of_bader_electrons_with_the_hole": 0.66, "correction_for_the_hole's_images_already_included_eV": -0.02}}, {"line": "Al 2p3/2", "atom": "Al5", "which_is": "surface Al bonded to 6 Al, and to Cl and W of the species", "atoms_like_it_with_itself": 1, "bond_lengths_ang": {"Al": [2.8, 2.8, 2.88, 2.88, 2.88, 2.88], "species Cl": [2.32], "species W": [2.94]}, "height_over_the_clean_face's_outermost_heavy_atom_ang": 0.3, "binding_energy_eV": {"r²SCAN": 73.2, "RPBE": 73.19, "PBEsol": 73.18}, "shifts": [{"from": "the substrate's own line", "eV": {"r²SCAN": 0.55, "RPBE": 0.55, "PBEsol": 0.54}, "initial-state_part_in_r²SCAN_eV": 0.5, "final-state_part_in_r²SCAN_eV": 0.05}], "in_r²SCAN": {"bader_charge_without_and_with_the_hole_e": [0.83, -0.41], "correction_for_the_hole's_images_already_included_eV": 0.0}}, {"line": "Al 2p3/2", "atom": "Al6", "which_is": "surface Al bonded to 7 Al, and to Cl and W of the species", "atoms_like_it_with_itself": 1, "bond_lengths_ang": {"Al": "2.80 to 2.99", "species Cl": [2.33], "species W": [2.95]}, "height_over_the_clean_face's_outermost_heavy_atom_ang": 0.3, "binding_energy_eV": {"r²SCAN": 73.21, "RPBE": 73.21, "PBEsol": 73.2}, "shifts": [{"from": "the substrate's own line", "eV": {"r²SCAN": 0.56, "RPBE": 0.56, "PBEsol": 0.55}, "initial-state_part_in_r²SCAN_eV": 0.51, "final-state_part_in_r²SCAN_eV": 0.05}], "in_r²SCAN": {"bader_charge_without_and_with_the_hole_e": [0.8, -0.44], "correction_for_the_hole's_images_already_included_eV": 0.0}}, {"line": "Al 2p3/2", "atom": "Al7", "which_is": "surface Al bonded to 9 Al, and to W of the species", "atoms_like_it_with_itself": 2, "bond_lengths_ang": {"Al": "2.75 to 3.01", "species W": [2.59]}, "height_over_the_clean_face's_outermost_heavy_atom_ang": 0.0, "binding_energy_eV": {"r²SCAN": 72.46, "RPBE": 72.51, "PBEsol": 72.51}, "shifts": [{"from": "the substrate's own line", "eV": {"r²SCAN": -0.19, "RPBE": -0.14, "PBEsol": -0.13}, "initial-state_part_in_r²SCAN_eV": -0.26, "final-state_part_in_r²SCAN_eV": 0.07}], "in_r²SCAN": {"bader_charge_without_and_with_the_hole_e": [0.6, -1.25], "correction_for_the_hole's_images_already_included_eV": 0.0}}, {"line": "Al 2p3/2", "atom": "Al8", "which_is": "surface Al bonded to 6 Al, and to Cl of the species", "atoms_like_it_with_itself": 1, "bond_lengths_ang": {"Al": [2.82, 2.82, 2.86, 2.86, 2.87, 2.87], "species Cl": [2.18]}, "height_over_the_clean_face's_outermost_heavy_atom_ang": 0.3, "binding_energy_eV": {"r²SCAN": 73.01, "RPBE": 73.03, "PBEsol": 73.02}, "shifts": [{"from": "the substrate's own line", "eV": {"r²SCAN": 0.36, "RPBE": 0.38, "PBEsol": 0.38}, "initial-state_part_in_r²SCAN_eV": 0.27, "final-state_part_in_r²SCAN_eV": 0.09}], "in_r²SCAN": {"bader_charge_without_and_with_the_hole_e": [0.84, -0.41], "correction_for_the_hole's_images_already_included_eV": 0.0}}], "agreement_of_the_functionals": {"shifts_whose_sign_they_agree_on": 8, "shifts_whose_sign_they_disagree_on": 0, "their_mean_span": "0.17 eV, or 5% of the shifts' mean size"}, "clean_face's_top_atoms'_binding_energies_in_r²SCAN_eV": ["Al bonded to 9 Al, 0.0 Å deep: 72.58", "Al bonded to 12 Al, 2.3 Å deep: 72.63"], "structure": {"about": "In Å, with z along the outward normal. The atoms with lines are numbered, and the rest of the species and the slab's nearest atoms follow.", "cell_ang": [[11.281, 0.0, 0.0], [-5.641, 9.77, 0.0], [0.0, 0.0, 20.0]], "atoms": ["W1 0.00 0.00 0.00", "Cl2 -4.98 3.63 0.43", "Cl3 2.07 1.20 0.55", "Cl4 1.13 -1.97 0.68", "Al5 2.03 1.18 -1.77", "Al6 -2.03 -1.17 -1.80", "Al7 0.75 -1.30 -2.12", "Al8 -4.96 3.66 -1.75", "Cl -2.08 -1.20 0.53", "Cl -1.15 1.97 0.67", "Al -0.76 1.31 -2.11", "Al 2.13 -3.67 -2.13", "Al 0.70 -2.84 -4.43", "Al 2.10 -0.38 -4.38", "Al 3.56 -1.23 -2.15", "Al -6.36 6.06 -2.17", "Al -3.58 1.24 -2.17", "Al -0.73 -0.41 -4.38", "Al -2.12 3.69 -2.13", "Al -6.40 1.20 -2.14", "Al -7.80 3.64 -2.14", "Al 0.70 3.71 -2.15", "Al -3.51 -3.63 -2.12", "Al -4.91 -1.22 -2.12", "Al 0.71 2.02 -4.38", "Al -7.76 6.95 -4.40", "Al -3.51 -0.41 -4.40", "Al -3.57 4.46 -4.38", "Al -4.95 2.07 -4.39", "Al -6.33 4.46 -4.39", "Al 3.49 2.02 -4.41"]}, "run_times": ["the ground state of a slab in VASP, in PBEsol and then RPBE and then r²SCAN (70 atoms): 1,535 s on 16 vCPUs (Intel Xeon).", "a core hole of a slab in VASP, in PBEsol and then RPBE and then r²SCAN, 8 runs (70 atoms): 1,127 to 3,448 s each on 16 vCPUs (AMD EPYC, Intel Xeon).", "a core hole of a slab in VASP, in r²SCAN and then RPBE and then PBEsol, 2 runs (70 atoms): 906 to 1,232 s each on 16 vCPUs (AMD EPYC)."]}